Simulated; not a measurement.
{"formula": "CaMgBi3", "space_group": "Pbcm", "property": "Bader charges", "method": {"name": "r²SCAN+rVV10, with Bader's analysis of the density", "program": "our DFT code", "known_error": "In our tests on over 100 crystals, our DFT code's and VASP's mean charges of an element differed by 0.01 e in the median, and by about 0.3 e at most, in perchlorates, where our DFT code's match a calculation with all the electrons."}, "notes": ["Sites are numbered by element in the order of the structure's list, and are given only where an element's atoms differ by 0.05 e or more.", "A Bader charge is not an oxidation state: in a salt it's usually smaller, and in an alloy it also counts how the atoms share the space.", "Our own script averages the atoms' charges, and gives any maximum of the density on a bond between two like atoms of a non-metal or metalloid to those atoms.", "Electrons between the atoms, as in an electride, count as an atom's unless the density has a maximum there.", "The values leave out spin–orbit coupling."], "values": {"mean_charges_e": {"Ca": 1.37, "Mg": 1.49, "Bi": -0.95}, "charges_of_unlike_sites_e": {"Bi1": -0.56, "Bi2": -1.4, "Bi3": -0.91}, "mean_basin_volumes_Å3": {"Ca": 15.4, "Mg": 8.0, "Bi": 40.9}}, "structure": {"cell": {"a": 13.928, "b": 6.427, "c": 6.521}, "sites": [["Ca", "4d", 0.1853, 0.0153, 0.25], ["Mg", "4c", 0.613, 0.25, 0], ["Bi", "4c", 0.992, 0.25, 0], ["Bi", "4d", 0.2504, 0.4985, 0.25], ["Bi", "4d", 0.424, 0.1876, 0.25]], "relaxed_in": "r²SCAN+rVV10", "starting_structure": "a calculated one from the Alexandria database"}, "ground_state": {"method": "r²SCAN+rVV10", "program": "our DFT code", "energy_above_hull_meV_per_atom": 109, "magnetic_order": "none"}, "run_times": {"this_property": ["Our DFT code, r²SCAN+rVV10 single point with Bader charges (20 atoms, 168 k-points): 51 s on 16 vCPUs (Intel Xeon)."]}}